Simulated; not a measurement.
{"series": "dissociative adsorption, as the face changes (reaction: SiH₂Cl₂(g) → SiH₂Cl* + Cl*; crystal: Ge; cover of the other sites: H)", "what_changes": "the face", "about": "These values are gathered from the members' own records, and the series may have further members that aren't given here. A pair of members is compared in the methods that have both. The methods disagree on it if two put it in opposite orders, each by more than any stated margin, and it's otherwise too close to tell if one is within that margin. Signs are counted likewise. A percentage is null where the mean size is within the margin. Agreement between methods doesn't show that they're right.", "quantities": [{"quantity": "the barrier from the lowest earlier minimum on the surface to the saddle, in eV", "methods_and_checks": ["Plane-wave PAW DFT on slabs in the DFT code, with no zero-point terms. A learned potential proposed the structures, r²SCAN+rVV10 converged them, and any other method is a single point on those. This sort of step missed our check against measurements. Against 3 measured activation energies of hydrides' and HCl's sticking on Si(001) and Ge(001), with zero-point terms added and the lowest of our mechanisms for each, r²SCAN+rVV10 was off by 0.33 eV on average (98% of their mean size), and too low in each. On the same structures the error was 0.26 eV (77%) in HSE06-D3(BJ), 0.21 eV (62%) in rev-vdW-DF2, 0.19 eV (57%) in RPBE. An apparent activation energy of sticking is only a rough measure of the saddle's energy from the gas. RPBE has no dispersion term, so can put a state that dispersion binds, as it does a large adsorbed molecule, far too high. The methods' agreement is therefore also counted without it. A value “on a cluster” is a hybrid's on the slab, corrected to the named method on a cluster that is cut from it, and so isn't independent of that hybrid's."], "members": [{"member": "(001)-2×1, at the two atoms of one dimer (bare Ge and bare Ge)", "r²SCAN+rVV10": 0.31, "HSE06-D3(BJ)": 0.38, "rev-vdW-DF2": 0.46, "RPBE": 0.34, "ωB97M-V on a cluster": 0.5}, {"member": "(110), at two bonded surface atoms (bare Ge and bare Ge)", "r²SCAN+rVV10": 0.41, "HSE06-D3(BJ)": 0.43, "rev-vdW-DF2": 0.54, "RPBE": 0.61, "ωB97M-V on a cluster": 0.53}], "agreement": {"margin": 0.03, "all methods but RPBE and ωB97M-V on a cluster": {"on_each_member's_sign": {"agree": 2, "disagree": 0}, "on_each_pair's_order": {"agree": 1, "disagree": 0}}, "all methods": {"on_each_member's_sign": {"agree": 2, "disagree": 0}, "on_each_pair's_order": {"agree": 0, "disagree": 0, "too_close_to_tell": 1}}, "HSE06-D3(BJ) against r²SCAN+rVV10": {"on_each_member's_sign": {"agree": 2, "disagree": 0}, "on_each_pair's_order": {"agree": 1, "disagree": 0}, "mean_difference": 0.045, "mean_absolute_difference_as_percent_of_the_mean_size": 12.5, "mean_absolute_difference_in_changes_between_members_as_percent_of_their_mean_size": 50.0}, "rev-vdW-DF2 against r²SCAN+rVV10": {"on_each_member's_sign": {"agree": 2, "disagree": 0}, "on_each_pair's_order": {"agree": 1, "disagree": 0}, "mean_difference": 0.14, "mean_absolute_difference_as_percent_of_the_mean_size": 38.9, "mean_absolute_difference_in_changes_between_members_as_percent_of_their_mean_size": 20.0}, "RPBE against r²SCAN+rVV10": {"on_each_member's_sign": {"agree": 2, "disagree": 0}, "on_each_pair's_order": {"agree": 1, "disagree": 0}, "mean_difference": 0.115, "mean_absolute_difference_as_percent_of_the_mean_size": 31.9, "mean_absolute_difference_in_changes_between_members_as_percent_of_their_mean_size": 170.0}, "ωB97M-V on a cluster against r²SCAN+rVV10": {"on_each_member's_sign": {"agree": 2, "disagree": 0}, "on_each_pair's_order": {"agree": 0, "disagree": 0, "too_close_to_tell": 1}, "mean_difference": 0.155, "mean_absolute_difference_as_percent_of_the_mean_size": 43.1, "mean_absolute_difference_in_changes_between_members_as_percent_of_their_mean_size": 70.0}}}, {"quantity": "the largest rise on the whole way from the reactants to the products, any desorption included, in eV", "methods_and_checks": ["Plane-wave PAW DFT on slabs in the DFT code, with no zero-point terms. A learned potential proposed the structures, r²SCAN+rVV10 converged them, and any other method is a single point on those. This sort of step missed our check against measurements. Against 3 measured activation energies of hydrides' and HCl's sticking on Si(001) and Ge(001), with zero-point terms added and the lowest of our mechanisms for each, r²SCAN+rVV10 was off by 0.33 eV on average (98% of their mean size), and too low in each. On the same structures the error was 0.26 eV (77%) in HSE06-D3(BJ), 0.21 eV (62%) in rev-vdW-DF2, 0.19 eV (57%) in RPBE. An apparent activation energy of sticking is only a rough measure of the saddle's energy from the gas. RPBE has no dispersion term, so can put a state that dispersion binds, as it does a large adsorbed molecule, far too high. The methods' agreement is therefore also counted without it. A value “on a cluster” is a hybrid's on the slab, corrected to the named method on a cluster that is cut from it, and so isn't independent of that hybrid's."], "members": [{"member": "(001)-2×1, at the two atoms of one dimer (bare Ge and bare Ge)", "r²SCAN+rVV10": 0.31, "HSE06-D3(BJ)": 0.38, "rev-vdW-DF2": 0.46, "RPBE": 0.55, "ωB97M-V on a cluster": 0.5}, {"member": "(110), at two bonded surface atoms (bare Ge and bare Ge)", "r²SCAN+rVV10": 0.41, "HSE06-D3(BJ)": 0.43, "rev-vdW-DF2": 0.54, "RPBE": 0.84, "ωB97M-V on a cluster": 0.53}], "agreement": {"margin": 0.03, "all methods but RPBE and ωB97M-V on a cluster": {"on_each_member's_sign": {"agree": 2, "disagree": 0}, "on_each_pair's_order": {"agree": 1, "disagree": 0}}, "all methods": {"on_each_member's_sign": {"agree": 2, "disagree": 0}, "on_each_pair's_order": {"agree": 0, "disagree": 0, "too_close_to_tell": 1}}, "HSE06-D3(BJ) against r²SCAN+rVV10": {"on_each_member's_sign": {"agree": 2, "disagree": 0}, "on_each_pair's_order": {"agree": 1, "disagree": 0}, "mean_difference": 0.045, "mean_absolute_difference_as_percent_of_the_mean_size": 12.5, "mean_absolute_difference_in_changes_between_members_as_percent_of_their_mean_size": 50.0}, "rev-vdW-DF2 against r²SCAN+rVV10": {"on_each_member's_sign": {"agree": 2, "disagree": 0}, "on_each_pair's_order": {"agree": 1, "disagree": 0}, "mean_difference": 0.14, "mean_absolute_difference_as_percent_of_the_mean_size": 38.9, "mean_absolute_difference_in_changes_between_members_as_percent_of_their_mean_size": 20.0}, "RPBE against r²SCAN+rVV10": {"on_each_member's_sign": {"agree": 2, "disagree": 0}, "on_each_pair's_order": {"agree": 1, "disagree": 0}, "mean_difference": 0.335, "mean_absolute_difference_as_percent_of_the_mean_size": 93.1, "mean_absolute_difference_in_changes_between_members_as_percent_of_their_mean_size": 190.0}, "ωB97M-V on a cluster against r²SCAN+rVV10": {"on_each_member's_sign": {"agree": 2, "disagree": 0}, "on_each_pair's_order": {"agree": 0, "disagree": 0, "too_close_to_tell": 1}, "mean_difference": 0.155, "mean_absolute_difference_as_percent_of_the_mean_size": 43.1, "mean_absolute_difference_in_changes_between_members_as_percent_of_their_mean_size": 70.0}}}, {"quantity": "the saddle's energy from the gas, in eV", "methods_and_checks": ["Plane-wave PAW DFT on slabs in the DFT code, with no zero-point terms. A learned potential proposed the structures, r²SCAN+rVV10 converged them, and any other method is a single point on those. This sort of step missed our check against measurements. Against 3 measured activation energies of hydrides' and HCl's sticking on Si(001) and Ge(001), with zero-point terms added and the lowest of our mechanisms for each, r²SCAN+rVV10 was off by 0.33 eV on average (98% of their mean size), and too low in each. On the same structures the error was 0.26 eV (77%) in HSE06-D3(BJ), 0.21 eV (62%) in rev-vdW-DF2, 0.19 eV (57%) in RPBE. An apparent activation energy of sticking is only a rough measure of the saddle's energy from the gas. RPBE has no dispersion term, so can put a state that dispersion binds, as it does a large adsorbed molecule, far too high. The methods' agreement is therefore also counted without it. A value “on a cluster” is a hybrid's on the slab, corrected to the named method on a cluster that is cut from it, and so isn't independent of that hybrid's."], "members": [{"member": "(001)-2×1, at the two atoms of one dimer (bare Ge and bare Ge)", "r²SCAN+rVV10": -0.1, "HSE06-D3(BJ)": -0.2, "rev-vdW-DF2": 0.06, "RPBE": 0.55, "ωB97M-V on a cluster": -0.06}, {"member": "(110), at two bonded surface atoms (bare Ge and bare Ge)", "r²SCAN+rVV10": 0.05, "HSE06-D3(BJ)": -0.07, "rev-vdW-DF2": 0.23, "RPBE": 0.84, "ωB97M-V on a cluster": 0.05}], "agreement": {"margin": 0.03, "all methods but RPBE and ωB97M-V on a cluster": {"on_each_member's_sign": {"agree": 0, "disagree": 2}, "on_each_pair's_order": {"agree": 1, "disagree": 0}}, "all methods": {"on_each_member's_sign": {"agree": 0, "disagree": 2}, "on_each_pair's_order": {"agree": 1, "disagree": 0}}, "HSE06-D3(BJ) against r²SCAN+rVV10": {"on_each_member's_sign": {"agree": 1, "disagree": 1}, "on_each_pair's_order": {"agree": 1, "disagree": 0}, "mean_difference": -0.11, "mean_absolute_difference_as_percent_of_the_mean_size": 146.7, "mean_absolute_difference_in_changes_between_members_as_percent_of_their_mean_size": 13.3}, "rev-vdW-DF2 against r²SCAN+rVV10": {"on_each_member's_sign": {"agree": 1, "disagree": 1}, "on_each_pair's_order": {"agree": 1, "disagree": 0}, "mean_difference": 0.17, "mean_absolute_difference_as_percent_of_the_mean_size": 226.7, "mean_absolute_difference_in_changes_between_members_as_percent_of_their_mean_size": 13.3}, "RPBE against r²SCAN+rVV10": {"on_each_member's_sign": {"agree": 1, "disagree": 1}, "on_each_pair's_order": {"agree": 1, "disagree": 0}, "mean_difference": 0.72, "mean_absolute_difference_as_percent_of_the_mean_size": 960.0, "mean_absolute_difference_in_changes_between_members_as_percent_of_their_mean_size": 93.3}, "ωB97M-V on a cluster against r²SCAN+rVV10": {"on_each_member's_sign": {"agree": 2, "disagree": 0}, "on_each_pair's_order": {"agree": 1, "disagree": 0}, "mean_difference": 0.02, "mean_absolute_difference_as_percent_of_the_mean_size": 26.7, "mean_absolute_difference_in_changes_between_members_as_percent_of_their_mean_size": 26.7}}}, {"quantity": "the adsorption energy, in eV", "methods_and_checks": ["Plane-wave PAW DFT on slabs in the DFT code, with no zero-point terms. A learned potential proposed the structures, r²SCAN+rVV10 converged them, and any other method is a single point on those. This sort of step missed our check against measurements. Against 3 measured activation energies of hydrides' and HCl's sticking on Si(001) and Ge(001), with zero-point terms added and the lowest of our mechanisms for each, r²SCAN+rVV10 was off by 0.33 eV on average (98% of their mean size), and too low in each. On the same structures the error was 0.26 eV (77%) in HSE06-D3(BJ), 0.21 eV (62%) in rev-vdW-DF2, 0.19 eV (57%) in RPBE. An apparent activation energy of sticking is only a rough measure of the saddle's energy from the gas. RPBE has no dispersion term, so can put a state that dispersion binds, as it does a large adsorbed molecule, far too high. The methods' agreement is therefore also counted without it. A value “on a cluster” is a hybrid's on the slab, corrected to the named method on a cluster that is cut from it, and so isn't independent of that hybrid's."], "members": [{"member": "(001)-2×1, at the two atoms of one dimer (bare Ge and bare Ge)", "r²SCAN+rVV10": -0.41, "HSE06-D3(BJ)": -0.58, "rev-vdW-DF2": -0.4, "RPBE": 0.22, "ωB97M-V on a cluster": -0.57}, {"member": "(110), at two bonded surface atoms (bare Ge and bare Ge)", "r²SCAN+rVV10": -0.36, "HSE06-D3(BJ)": -0.5, "rev-vdW-DF2": -0.31, "RPBE": 0.23, "ωB97M-V on a cluster": -0.48}], "agreement": {"margin": 0.03, "all methods but RPBE and ωB97M-V on a cluster": {"on_each_member's_sign": {"agree": 2, "disagree": 0}, "on_each_pair's_order": {"agree": 1, "disagree": 0}}, "all methods": {"on_each_member's_sign": {"agree": 0, "disagree": 2}, "on_each_pair's_order": {"agree": 0, "disagree": 0, "too_close_to_tell": 1}}, "HSE06-D3(BJ) against r²SCAN+rVV10": {"on_each_member's_sign": {"agree": 2, "disagree": 0}, "on_each_pair's_order": {"agree": 1, "disagree": 0}, "mean_difference": -0.155, "mean_absolute_difference_as_percent_of_the_mean_size": 40.3, "mean_absolute_difference_in_changes_between_members_as_percent_of_their_mean_size": 60.0}, "rev-vdW-DF2 against r²SCAN+rVV10": {"on_each_member's_sign": {"agree": 2, "disagree": 0}, "on_each_pair's_order": {"agree": 1, "disagree": 0}, "mean_difference": 0.03, "mean_absolute_difference_as_percent_of_the_mean_size": 7.8, "mean_absolute_difference_in_changes_between_members_as_percent_of_their_mean_size": 80.0}, "RPBE against r²SCAN+rVV10": {"on_each_member's_sign": {"agree": 0, "disagree": 2}, "on_each_pair's_order": {"agree": 0, "disagree": 0, "too_close_to_tell": 1}, "mean_difference": 0.61, "mean_absolute_difference_as_percent_of_the_mean_size": 158.4, "mean_absolute_difference_in_changes_between_members_as_percent_of_their_mean_size": 80.0}, "ωB97M-V on a cluster against r²SCAN+rVV10": {"on_each_member's_sign": {"agree": 2, "disagree": 0}, "on_each_pair's_order": {"agree": 1, "disagree": 0}, "mean_difference": -0.14, "mean_absolute_difference_as_percent_of_the_mean_size": 36.4, "mean_absolute_difference_in_changes_between_members_as_percent_of_their_mean_size": 80.0}}}, {"quantity": "the reaction energy, in eV", "methods_and_checks": ["Plane-wave PAW DFT on slabs in the DFT code, with no zero-point terms. A learned potential proposed the structures, r²SCAN+rVV10 converged them, and any other method is a single point on those. This sort of step missed our check against measurements. Against 3 measured activation energies of hydrides' and HCl's sticking on Si(001) and Ge(001), with zero-point terms added and the lowest of our mechanisms for each, r²SCAN+rVV10 was off by 0.33 eV on average (98% of their mean size), and too low in each. On the same structures the error was 0.26 eV (77%) in HSE06-D3(BJ), 0.21 eV (62%) in rev-vdW-DF2, 0.19 eV (57%) in RPBE. An apparent activation energy of sticking is only a rough measure of the saddle's energy from the gas. RPBE has no dispersion term, so can put a state that dispersion binds, as it does a large adsorbed molecule, far too high. The methods' agreement is therefore also counted without it. A value “on a cluster” is a hybrid's on the slab, corrected to the named method on a cluster that is cut from it, and so isn't independent of that hybrid's."], "members": [{"member": "(001)-2×1, at the two atoms of one dimer (bare Ge and bare Ge)", "r²SCAN+rVV10": -1.6, "HSE06-D3(BJ)": -1.78, "rev-vdW-DF2": -1.28, "RPBE": -0.76, "ωB97M-V on a cluster": -1.69}, {"member": "(110), at two bonded surface atoms (bare Ge and bare Ge)", "r²SCAN+rVV10": -1.58, "HSE06-D3(BJ)": -1.79, "rev-vdW-DF2": -1.22, "RPBE": -0.51, "ωB97M-V on a cluster": -1.7}], "agreement": {"margin": 0.03, "all methods but RPBE and ωB97M-V on a cluster": {"on_each_member's_sign": {"agree": 2, "disagree": 0}, "on_each_pair's_order": {"agree": 0, "disagree": 0, "too_close_to_tell": 1}}, "all methods": {"on_each_member's_sign": {"agree": 2, "disagree": 0}, "on_each_pair's_order": {"agree": 0, "disagree": 0, "too_close_to_tell": 1}}, "HSE06-D3(BJ) against r²SCAN+rVV10": {"on_each_member's_sign": {"agree": 2, "disagree": 0}, "on_each_pair's_order": {"agree": 0, "disagree": 0, "too_close_to_tell": 1}, "mean_difference": -0.195, "mean_absolute_difference_as_percent_of_the_mean_size": 12.3, "mean_absolute_difference_in_changes_between_members_as_percent_of_their_mean_size": null}, "rev-vdW-DF2 against r²SCAN+rVV10": {"on_each_member's_sign": {"agree": 2, "disagree": 0}, "on_each_pair's_order": {"agree": 0, "disagree": 0, "too_close_to_tell": 1}, "mean_difference": 0.34, "mean_absolute_difference_as_percent_of_the_mean_size": 21.4, "mean_absolute_difference_in_changes_between_members_as_percent_of_their_mean_size": null}, "RPBE against r²SCAN+rVV10": {"on_each_member's_sign": {"agree": 2, "disagree": 0}, "on_each_pair's_order": {"agree": 0, "disagree": 0, "too_close_to_tell": 1}, "mean_difference": 0.955, "mean_absolute_difference_as_percent_of_the_mean_size": 60.1, "mean_absolute_difference_in_changes_between_members_as_percent_of_their_mean_size": null}, "ωB97M-V on a cluster against r²SCAN+rVV10": {"on_each_member's_sign": {"agree": 2, "disagree": 0}, "on_each_pair's_order": {"agree": 0, "disagree": 0, "too_close_to_tell": 1}, "mean_difference": -0.105, "mean_absolute_difference_as_percent_of_the_mean_size": 6.6, "mean_absolute_difference_in_changes_between_members_as_percent_of_their_mean_size": null}}}]}